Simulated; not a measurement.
{"formula": "Li2MgRhO4", "space_group": "P2/m", "property": "relaxed structure and formation energy", "method": {"name": "r²SCAN", "program": "dft", "known_error": "On oxides and halides in our tests, it missed measured formation enthalpies by 0.07 eV per atom and volumes by 1% on average. Its competing phases and elements may have used any of our builds. Put on one zero, their energies agreed within 0.13 meV per atom in nine of ten, but about one magnetic run in fifty ended in another state."}, "notes": ["A learned potential took the relaxation's first steps, and DFT finished it. No distortion of lower symmetry was looked for, except any that an order of spins or orbitals brings, so the crystal may be unstable against one.", "The hull is built from a list of measured and predicted phases of these elements, in the same method. Most of those were relaxed by a learned potential and then loosely by DFT, which in a few left the potential's cell as it was.", "In our tests the cohesive energies of 22 transition metals missed by 0.4 eV per atom on average, and a compound carries its elements' errors in proportion.", "The states at the Fermi level are averaged over about 0.1 eV.", "A label such as Li1 counts that element's sites, in the structure's order.", "The formation energy is relative to bcc Li, hcp Mg, fcc Rh and O₂ molecules.", "Our list of phases has no other structure of this formula, so none was compared.", "Without a U, r²SCAN can turn an insulating oxide or halide with moments into a metal.", "The calculation leaves out spin–orbit coupling, which is strong on Rh, and can change or remove the moments, and with them the order and any gap.", "r²SCAN can give a metal moments that are too large, or that the real one lacks, and can choose the wrong order."], "caution": "Some of these results are doubtful; see the notes after them.", "values": {"formation_energy_eV_per_atom": -1.913, "energy_above_hull_meV_per_atom": 20, "cohesive_energy_eV_per_atom": 4.62, "band_gap_eV": 0.0, "states_at_fermi_level_per_eV_per_atom": 0.41, "unenhanced_sommerfeld_coefficient_mJ_per_K2_per_mol_of_atoms": 0.96, "density_g_per_cm3": 4.68, "volume_Å3_per_atom": 9.09, "magnetic_order": "ferromagnetic", "kind_of_order_is_decided_in_this_method": false, "net_moment_μB_per_formula_unit": 1.0, "dimensions_of_bonding": 3, "is_polar": false, "nearest_neighbours_Å": {"Rh–O": 1.99, "Mg–O": 2.06, "Li–O": 2.07}, "neighbours": {"Li1": "6 O (2 at 2.14 and 4 at 2.18 Å) [LiO₆ octahedron, angles 87 to 93°]", "Li2": "6 O (2 at 2.07 and 4 at 2.14 Å) [LiO₆ octahedron, angles 86 to 94°]", "Mg": "6 O at 2.06 Å [MgO₆ octahedron, angles 86 to 94°]", "Rh": "6 O (2 at 1.99 and 4 at 2.03 Å) [RhO₆ octahedron, angles 85 to 95°]", "O1": "1 Rh at 1.99 Å, 2 Mg at 2.06 Å and 3 Li at 2.14 Å", "O2": "2 Rh at 2.03 Å, 1 Mg at 2.06 Å and 3 Li (1 at 2.07 and 2 at 2.18 Å)"}, "shortest_distances_of_other_pairs_Å": {"Li–Mg": 2.94, "Li–Rh": 2.94, "Li–Li": 2.94, "Mg–Rh": 2.94, "Mg–Mg": 2.99, "Rh–Rh": 2.99}, "lowest_mixture_of_other_formulas": [{"formula": "Li2RhO3", "space_group": "C2/m", "share_of_atoms": 0.75, "formation_energy_eV_per_atom": -1.586, "structure_is_from": "the Materials Project"}, {"formula": "MgO", "space_group": "Fm-3m", "share_of_atoms": 0.25, "formation_energy_eV_per_atom": -2.973, "structure_is_from": "the Materials Project"}], "energy_above_that_mixture_meV_per_atom": 20}, "structure": {"cell": {"a": 5.074, "b": 2.99, "c": 5.068, "beta": 108.9}, "sites": [["Li", "1a", 0, 0, 0], ["Li", "1e", 0.5, 0.5, 0], ["Mg", "1f", 0, 0.5, 0.5], ["Rh", "1g", 0.5, 0, 0.5], ["O", "2m", 0.2494, 0, 0.7317], ["O", "2n", 0.2674, 0.5, 0.2687]], "relaxed_in": "r²SCAN", "before_relaxation": {"source": "a calculated one from the Alexandria database", "space_group": "P2/m", "cell": {"a": 5.141, "b": 3.039, "c": 5.144, "beta": 109}, "sites": [["Li", "1a", 0, 0, 0], ["Li", "1e", 0.5, 0.5, 0], ["Mg", "1f", 0, 0.5, 0.5], ["Rh", "1g", 0.5, 0, 0.5], ["O", "2m", 0.2483, 0, 0.7314], ["O", "2n", 0.2668, 0.5, 0.269]]}}, "notes_on_the_results": {"notes": ["Through its 6 O, Li1 shares edges with 6 Li, 4 Mg and 2 Rh, and corners with 6 Rh. Through its 6 O, Li2 shares edges with 6 Li, 2 Mg and 4 Rh, and corners with 6 Mg. Through its 6 O, Mg shares edges with 6 Li, 2 Mg and 4 Rh, and corners with 6 Li. Through its 6 O, Rh shares edges with 6 Li, 4 Mg and 2 Rh, and corners with 6 Li.", "The magnetic order is undecided, since the lowest states are too close to rank with confidence."]}, "run_times": {"relaxation_and_ground_state": ["The learned potential PET-MAD, first guess at the structure, which DFT may not use (8 atoms): 16 s on 4 vCPUs (AMD EPYC).", "r²SCAN single point, 12 runs: from 5 s (8 atoms, 250 k-points, light settings) to 12 s (16 atoms, 120 k-points, spin-polarised, light settings) on 4 vCPUs (Intel Xeon), summing to 1.9 min.", "r²SCAN single point, 10 runs (spin-polarised): from 6 s (16 atoms, 128 k-points, light settings) to 62 s (16 atoms, 720 k-points) on 16 vCPUs, summing to 3.3 min.", "r²SCAN relaxation, 3 runs (spin-polarised): from 17 s (8 atoms, 540 k-points, 6 steps) to 49 s (32 atoms, 360 k-points, 4 steps) on 16 vCPUs (Intel Xeon), summing to 1.7 min.", "r²SCAN single point with band energies, 3 runs (8 atoms, 1,440 k-points, spin-polarised): from 18 s (bands at 22 k-points) to 29 s (bands at 32 k-points) on 16 vCPUs (Intel Xeon), summing to 72 s.", "Together these used 1.8 vCPU-hours."]}}